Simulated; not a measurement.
{"formula": "Ni5CoSe8", "space_group": "F-43m", "property": "orbital make-up of the electronic states", "method": {"name": "r²SCAN, with Löwdin's projections of the states", "program": "our DFT code", "known_error": "In our tests on 61 crystals, our DFT code and VASP agreed within 0.05 eV on a centre and 1 point on a share nine times in ten, but another choice of orbitals often changes a share by 10 to 60% of itself, and typically moves a centre by 0.1 eV, or by 0.3 for an early metal's d and 0.7 for a metal's p."}, "notes": ["Our DFT code projects the states on free atoms' orbitals, made orthogonal by Löwdin's method, and our own script averages over energy, so counts and shares are approximate.", "A shell's centre is the mean energy of the middle 80% of its filled states, over all its element's atoms, and its marks are the means around their 10% and 90% points. Its count includes its share of the bonds, so a formally empty shell has one too.", "Energies are from the Fermi level, and states are counted down to −12 eV, or −17 for Se 4p. A shell may have gaps between its marks, so its centre is a mean and needn't be a level. Weight in a distant band can pull a mark far out, and the centre too.", "Densities of states are of both spins, and are converged to about 5%, except beside narrow peaks and in dips. Those at the Fermi level are averaged over about 0.1 eV, so beside a steep edge they take in its tail.", "The rest of the states lies in shells that aren't named, such as most elements' outer s, or in no orbital, as between the atoms. Most metals' empty p shells aren't projected on, so their neighbours' counts and shares take in part of that weight.", "These states are calculated without spin–orbit coupling, which would split Se 4p.", "The remaining notes are on the crystal's structure and ground state.", "Without a U, r²SCAN can turn an insulating sulfide or selenide with moments into a metal, as r²SCAN did GaV₄S₈ in our tests, though most such metals had no gap in HSE06 either.", "r²SCAN can give a metal moments that are too large, or that the real one lacks, and can choose the wrong order."], "caution": "The crystal's structure or ground state is in some doubt; see the notes after the results.", "values": {"filled_shells": {"Ni 3d": {"electrons_per_atom": 8.6, "centre_eV": -2.56, "lower_mark_eV": -4.5, "upper_mark_eV": -1.2}, "Co 3d": {"electrons_per_atom": 7.6, "centre_eV": -2.46, "lower_mark_eV": -4.6, "upper_mark_eV": -0.7}, "Se 4p": {"electrons_per_atom": 4.5, "centre_eV": -3.91, "lower_mark_eV": -6.2, "upper_mark_eV": -1.1}}, "states_at_the_fermi_level_per_eV_per_atom": 0.41, "mean_states_per_eV_per_atom_in_ranges_from_the_fermi_level": {"−1.5 to 0 eV": 0.64, "−0.3 to 0 eV": 0.39, "0 to 0.3 eV": 0.46, "0 to 1.5 eV": 0.65}, "shares_at_the_fermi_level_percent": {"Se 4p": 49, "Ni 3d": 34, "Co 3d": 11, "the rest": 5}, "states_at_the_fermi_level_per_eV_per_atom_of_its_element": {"Ni 3d": 0.39, "Co 3d": 0.63, "Se 4p": 0.36}}, "structure": {"cell": {"a": 10.001}, "sites": [["Ni", "4a", 0, 0, 0], ["Ni", "16e", 0.6254, 0.6254, 0.6254], ["Co", "4c", 0.25, 0.25, 0.25], ["Se", "16e", 0.3833, 0.3833, 0.3833], ["Se", "16e", 0.8669, 0.8669, 0.8669]], "relaxed_in": "r²SCAN", "starting_structure": "a calculated one from the Alexandria database"}, "ground_state": {"method": "r²SCAN", "program": "our DFT code", "energy_above_hull_meV_per_atom": 13, "magnetic_order": "ferrimagnetic"}, "notes_on_the_results": {"notes": ["Within 1.5 eV of the Fermi level the density of states, per eV and atom and averaged over about 0.1 eV, is highest (1.09) at the lower end of that range. Within 1.5 eV of the Fermi level it is lowest (0.40) at −0.10 eV.", "The remaining notes are on the crystal's structure and ground state.", "The crystal lies 13 meV per atom above another structure of this formula, one from our own calculations in space group R-3m."]}, "run_times": {"this_property": ["Our DFT code, r²SCAN single point with density of states (14 atoms, 6×6×6 k-mesh, 12×12×12 k-mesh for the density of states, spin-polarised): 96 s on 16 vCPUs (AMD EPYC)."]}}